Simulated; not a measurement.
{"formula": "TiCl3", "space_group": "P-1", "property": "band gap and magnetic moments under pressure", "method": {"name": "r²SCAN+U+rVV10 (U = 1.4 eV on Ti), from cells of slightly less and more volume with the shape and atoms relaxed, at 0 K", "program": "dft", "known_error": "In our tests of r²SCAN on nine mostly stiff crystals without moments, the gap's dE/d ln V was on average 1.0 eV from the measured one and its dE/dP 7 meV per GPa, though a soft crystal's error per GPa can be many times that, and those tests say nothing of a magnet's slopes."}, "notes": ["Its molecules, chains or layers are only weakly bound to one another, so the modulus, and any slope per GPa, is rough.", "The remaining notes are on the crystal's structure and ground state.", "In our tests on five chlorides and bromides, the gap in r²SCAN with a U was up to 1.5 eV too narrow.", "r²SCAN+U+rVV10 can choose the wrong magnetic order, or give one to a crystal that really has none.", "A U can give moments to a compound with one d electron that really has none, as it does the metal SrVO₃, and VO₂, whose ions really pair.", "With a U, an order of the d orbitals can distort a crystal far more than it really does."], "values": {"gap_slope_with_pressure_meV_per_GPa": -82.3, "gap_slope_with_log_volume_eV": 1.4, "least_direct_gap_slope_with_log_volume_eV": 1.49, "log_moment_slope_with_log_volume": 0.08, "hydrostatic_bulk_modulus_GPa": 17.0}, "structure": {"cell": {"a": 6.107, "b": 6.223, "c": 6.787, "alpha": 63.44, "beta": 63.83, "gamma": 60.64}, "sites": [["Ti", "2i", 0.1608, 0.178, 0.0005], ["Cl", "2i", 0.0631, 0.7744, 0.2369], ["Cl", "2i", 0.23, 0.5798, 0.7581], ["Cl", "2i", 0.4172, 0.0686, 0.2365]], "relaxed_in": "r²SCAN+U+rVV10 (U = 1.4 eV on Ti)", "starting_structure": "a measured one from the Crystallography Open Database"}, "ground_state": {"method": "r²SCAN+U+rVV10", "program": "dft", "energy_above_hull_meV_per_atom": 0, "band_gap_eV": 1.68, "magnetic_order": "antiferromagnetic"}, "notes_on_the_results": {"notes": ["With 2% less and more volume (steps of 0.02 in ln V), and the shape and atoms relaxed, in the same magnetic order, the pressure changes by +0.37 and −0.31 GPa, which is a bulk modulus of 17.0 GPa. Each 1% of volume changes a by 0.21%, b by 0.22% and c by 0.47%, and the angles too.", "The r²SCAN+U+rVV10 gap changes by −28 meV when squeezed and by +28 meV when stretched, so dE/d ln V is 1.40 eV and dE/dP is −82.3 meV per GPa.", "The least direct gap changes by −30 meV when squeezed and by +29 meV when stretched, so its dE/d ln V is 1.49 eV and its dE/dP is −87.6 meV per GPa.", "The integral of the spin density's size, which is 0.27 μB per atom, changes by −0.17% when squeezed and by +0.15% when stretched, so d ln m/d ln V is 0.08.", "The remaining notes are on the crystal's structure and ground state.", "The crystal's relaxation began in space group R-3 with 8 atoms in the primitive cell, and didn't keep that symmetry."]}, "run_times": {"this_property": ["r²SCAN+U+rVV10 relaxation in a fixed cell, 11 runs (16 atoms, 108 k-points, spin-polarised): from 12 s (1 step) to 1.7 min (6 steps) on 16 vCPUs, summing to 9.9 min.", "r²SCAN+U+rVV10 single point with band energies, 3 runs (16 atoms, 108 k-points, bands at 57 k-points, spin-polarised): 16 to 60 s each on 16 vCPUs (AMD EPYC), summing to 1.8 min.", "Together these used 3.1 vCPU-hours."]}}